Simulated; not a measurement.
{"formula": "C3H9Cl3GaOP", "space_group": "Cc", "property": "infrared spectrum", "method": {"name": "r²SCAN+rVV10, from the harmonic vibrations at Γ and the Born charges, with the response to a field in r²SCAN", "program": "dft", "known_error": "In our tests of r²SCAN on 200 measured infrared and Raman lines of 41 crystals, half of the frequencies were within 1.6% and nine in ten within 7%, soft ones worst, but no intensity was compared with a measurement."}, "notes": ["By symmetry, the optical modes are 52A′ + 53A″, seen in both Raman and infrared spectra.", "Only a few kinds of bond are examined in naming a mode's motion, so it may also stretch others.", "The lines are at their harmonic, transverse frequencies. Stability away from Γ wasn't calculated. Intensities are areas, averaged over directions and for a mole of the formula as it's written. A relative one has the largest as 100. Brackets give the direction of the field that is absorbed. Only the main shares of the kinetic energy are given.", "Harmonic stretches of bonds to H lie several per cent above the real ones.", "The remaining notes are on the crystal's structure and ground state.", "In a crystal of molecules, the gap in r²SCAN+rVV10 was typically 35 to 45% narrower than by G₀W₀ in our tests."], "caution": "Some of these results are doubtful; see the notes after them.", "values": {"infrared_active_lines": 105, "strongest_line_cm-1": 1090, "its_intensity_km_per_mol": 962, "total_intensity_km_per_mol": 2486, "highest_polar_longitudinal_frequency_cm-1": 3143, "lines": [{"frequency_cm-1": 26, "symmetry": "A″ (∥ b)", "relative_intensity": 0, "raman_active": true, "kinetic_energy": "Cl 38%, O 21%, Ga 19%"}, {"frequency_cm-1": 39, "symmetry": "A′ (⊥ b)", "relative_intensity": 0, "raman_active": true, "kinetic_energy": "Cl 42%, Ga 23%, C 15%"}, {"frequency_cm-1": 43, "symmetry": "A″ (∥ b)", "relative_intensity": 0, "raman_active": true, "kinetic_energy": "Cl 76%"}, {"frequency_cm-1": 55, "symmetry": "A″ (∥ b)", "relative_intensity": 0, "raman_active": true, "kinetic_energy": "Cl 74%, Ga 17%"}, {"frequency_cm-1": 56, "symmetry": "A′ (⊥ b)", "relative_intensity": 0, "raman_active": true, "kinetic_energy": "Cl 66%"}, {"frequency_cm-1": 56, "symmetry": "A′ (⊥ b)", "relative_intensity": 0, "raman_active": true, "kinetic_energy": "Cl 76%"}, {"frequency_cm-1": 63, "symmetry": "A″ (∥ b)", "relative_intensity": 0, "raman_active": true, "kinetic_energy": "Cl 36%, Ga 21%, C 20%"}, {"frequency_cm-1": 69, "symmetry": "A′ (⊥ b)", "relative_intensity": 0, "raman_active": true, "kinetic_energy": "Cl 37%, C 34%"}, {"frequency_cm-1": 71, "symmetry": "A″ (∥ b)", "relative_intensity": 0, "raman_active": true, "kinetic_energy": "C 34%, Cl 28%"}, {"frequency_cm-1": 80, "symmetry": "A′ (⊥ b)", "relative_intensity": 0, "raman_active": true, "kinetic_energy": "Cl 46%, C 22%"}, {"frequency_cm-1": 84, "symmetry": "A′ (⊥ b)", "relative_intensity": 0, "raman_active": true, "kinetic_energy": "Cl 40%, C 33%"}, {"frequency_cm-1": 89, "symmetry": "A″ (∥ b)", "relative_intensity": 0, "raman_active": true, "kinetic_energy": "Cl 45%, C 27%"}, {"frequency_cm-1": 93, "symmetry": "A″ (∥ b)", "relative_intensity": 1, "raman_active": true, "kinetic_energy": "C 34%, Cl 33%"}, {"frequency_cm-1": 109, "symmetry": "A′ (⊥ b)", "relative_intensity": 0, "raman_active": true, "kinetic_energy": "C 46%, Cl 21%, H 19%", "motion": "shifts CH₃ groups"}, {"frequency_cm-1": 109, "symmetry": "A″ (∥ b)", "relative_intensity": 0, "raman_active": true, "kinetic_energy": "C 42%, Cl 35%, H 19%", "motion": "shifts CH₃ groups"}, {"frequency_cm-1": 124, "symmetry": "A″ (∥ b)", "relative_intensity": 0, "raman_active": true, "kinetic_energy": "Cl 61%"}, {"frequency_cm-1": 126, "symmetry": "A′ (⊥ b)", "relative_intensity": 0, "raman_active": true, "kinetic_energy": "Cl 69%"}, {"frequency_cm-1": 130, "symmetry": "A′ (⊥ b)", "relative_intensity": 0, "raman_active": true, "kinetic_energy": "Cl 54%, C 19%"}, {"frequency_cm-1": 132, "symmetry": "A″ (∥ b)", "relative_intensity": 0, "raman_active": true, "kinetic_energy": "Cl 65%"}, {"frequency_cm-1": 142, "symmetry": "A′ (⊥ b)", "relative_intensity": 3, "raman_active": true, "kinetic_energy": "Cl 54%, Ga 25%"}, {"frequency_cm-1": 143, "symmetry": "A″ (∥ b)", "relative_intensity": 1, "raman_active": true, "kinetic_energy": "Cl 66%, Ga 17%"}, {"frequency_cm-1": 150, "symmetry": "A″ (∥ b)", "relative_intensity": 0, "raman_active": true, "kinetic_energy": "Cl 43%, Ga 25%"}, {"frequency_cm-1": 150, "symmetry": "A′ (⊥ b)", "relative_intensity": 5, "raman_active": true, "kinetic_energy": "Cl 55%, Ga 23%"}, {"frequency_cm-1": 160, "symmetry": "A″ (∥ b)", "relative_intensity": 0, "raman_active": true, "kinetic_energy": "Cl 32%, H 19%, C 17%"}, {"frequency_cm-1": 167, "symmetry": "A′ (⊥ b)", "relative_intensity": 0, "raman_active": true, "kinetic_energy": "Cl 35%, C 17%"}, {"frequency_cm-1": 169, "symmetry": "A″ (∥ b)", "relative_intensity": 0, "raman_active": true, "kinetic_energy": "H 87%", "motion": "turns CH₃ groups"}, {"frequency_cm-1": 176, "symmetry": "A′ (⊥ b)", "relative_intensity": 0, "raman_active": true, "kinetic_energy": "H 92%", "motion": "turns CH₃ groups"}, {"frequency_cm-1": 201, "symmetry": "A′ (⊥ b)", "relative_intensity": 0, "raman_active": true, "kinetic_energy": "H 83%", "motion": "turns CH₃ groups"}, {"frequency_cm-1": 209, "symmetry": "A″ (∥ b)", "relative_intensity": 0, "raman_active": true, "kinetic_energy": "H 76%", "motion": "turns CH₃ groups"}, {"frequency_cm-1": 214, "symmetry": "A″ (∥ b)", "relative_intensity": 0, "raman_active": true, "kinetic_energy": "H 89%", "motion": "turns CH₃ groups"}, {"frequency_cm-1": 216, "symmetry": "A′ (⊥ b)", "relative_intensity": 0, "raman_active": true, "kinetic_energy": "H 95%", "motion": "turns CH₃ groups"}, {"frequency_cm-1": 231, "symmetry": "A′ (⊥ b)", "relative_intensity": 0, "raman_active": true, "kinetic_energy": "C 43%, H 38%", "motion": "shifts CH₃ groups"}, {"frequency_cm-1": 234, "symmetry": "A″ (∥ b)", "relative_intensity": 0, "raman_active": true, "kinetic_energy": "H 50%, C 39%", "motion": "shifts CH₃ groups"}, {"frequency_cm-1": 247, "symmetry": "A″ (∥ b)", "relative_intensity": 0, "raman_active": true, "kinetic_energy": "C 47%, H 35%", "motion": "shifts CH₃ groups"}, {"frequency_cm-1": 248, "symmetry": "A′ (⊥ b)", "relative_intensity": 1, "raman_active": true, "kinetic_energy": "C 47%, H 36%", "motion": "shifts CH₃ groups"}, {"frequency_cm-1": 266, "symmetry": "A′ (⊥ b)", "relative_intensity": 0, "raman_active": true, "kinetic_energy": "C 45%, H 38%", "motion": "shifts CH₃ groups"}, {"frequency_cm-1": 269, "symmetry": "A″ (∥ b)", "relative_intensity": 0, "raman_active": true, "kinetic_energy": "C 43%, H 37%", "motion": "shifts CH₃ groups"}, {"frequency_cm-1": 325, "symmetry": "A′ (⊥ b)", "relative_intensity": 0, "raman_active": true, "kinetic_energy": "H 27%, P 26%, C 22%"}, {"frequency_cm-1": 327, "symmetry": "A″ (∥ b)", "relative_intensity": 1, "raman_active": true, "kinetic_energy": "H 26%, P 25%, C 21%"}, {"frequency_cm-1": 334, "symmetry": "A′ (⊥ b)", "relative_intensity": 6, "raman_active": true, "kinetic_energy": "O 36%, H 23%, C 22%"}, {"frequency_cm-1": 334, "symmetry": "A″ (∥ b)", "relative_intensity": 0, "raman_active": true, "kinetic_energy": "O 36%, H 23%, C 20%"}, {"frequency_cm-1": 355, "symmetry": "A′ (⊥ b)", "relative_intensity": 4, "raman_active": true, "kinetic_energy": "Cl 78%"}, {"frequency_cm-1": 358, "symmetry": "A″ (∥ b)", "relative_intensity": 2, "raman_active": true, "kinetic_energy": "Cl 72%"}, {"frequency_cm-1": 374, "symmetry": "A′ (⊥ b)", "relative_intensity": 9, "raman_active": true, "kinetic_energy": "Cl 63%, Ga 36%"}, {"frequency_cm-1": 376, "symmetry": "A″ (∥ b)", "relative_intensity": 12, "raman_active": true, "kinetic_energy": "Cl 64%, Ga 36%"}, {"frequency_cm-1": 385, "symmetry": "A′ (⊥ b)", "relative_intensity": 6, "raman_active": true, "kinetic_energy": "Cl 62%, Ga 36%"}, {"frequency_cm-1": 392, "symmetry": "A″ (∥ b)", "relative_intensity": 4, "raman_active": true, "kinetic_energy": "Cl 60%, Ga 38%"}, {"frequency_cm-1": 459, "symmetry": "A′ (⊥ b)", "relative_intensity": 5, "raman_active": true, "kinetic_energy": "O 49%, Ga 17%"}, {"frequency_cm-1": 461, "symmetry": "A″ (∥ b)", "relative_intensity": 3, "raman_active": true, "kinetic_energy": "O 47%, Ga 18%"}, {"frequency_cm-1": 689, "symmetry": "A″ (∥ b)", "relative_intensity": 0, "raman_active": true, "kinetic_energy": "C 66%, H 21%", "motion": "shifts CH₃ groups"}, {"frequency_cm-1": 690, "symmetry": "A′ (⊥ b)", "relative_intensity": 0, "raman_active": true, "kinetic_energy": "C 66%, H 21%", "motion": "shifts CH₃ groups"}, {"frequency_cm-1": 761, "symmetry": "A′ (⊥ b)", "relative_intensity": 0, "raman_active": true, "kinetic_energy": "C 44%, H 40%, P 16%", "motion": "stretches C–P"}, {"frequency_cm-1": 761, "symmetry": "A″ (∥ b)", "relative_intensity": 0, "raman_active": true, "kinetic_energy": "C 43%, H 41%, P 16%", "motion": "stretches C–P"}, {"frequency_cm-1": 768, "symmetry": "A″ (∥ b)", "relative_intensity": 0, "raman_active": true, "kinetic_energy": "C 42%, H 41%, P 16%", "motion": "stretches C–P"}, {"frequency_cm-1": 769, "symmetry": "A′ (⊥ b)", "relative_intensity": 0, "raman_active": true, "kinetic_energy": "C 43%, H 40%, P 17%", "motion": "stretches C–P"}, {"frequency_cm-1": 779, "symmetry": "A′ (⊥ b)", "relative_intensity": 0, "raman_active": true, "kinetic_energy": "H 84%, C 16%", "motion": "turns CH₃ groups"}, {"frequency_cm-1": 780, "symmetry": "A″ (∥ b)", "relative_intensity": 0, "raman_active": true, "kinetic_energy": "H 83%, C 16%", "motion": "turns CH₃ groups"}, {"frequency_cm-1": 863, "symmetry": "A′ (⊥ b)", "relative_intensity": 6, "raman_active": true, "kinetic_energy": "H 61%, C 25%", "motion": "turns CH₃ groups"}, {"frequency_cm-1": 863, "symmetry": "A″ (∥ b)", "relative_intensity": 0, "raman_active": true, "kinetic_energy": "H 61%, C 25%", "motion": "turns CH₃ groups"}, {"frequency_cm-1": 868, "symmetry": "A′ (⊥ b)", "relative_intensity": 0, "raman_active": true, "kinetic_energy": "H 60%, C 25%", "motion": "turns CH₃ groups"}, {"frequency_cm-1": 869, "symmetry": "A″ (∥ b)", "relative_intensity": 5, "raman_active": true, "kinetic_energy": "H 60%, C 25%", "motion": "turns CH₃ groups"}, {"frequency_cm-1": 958, "symmetry": "A′ (⊥ b)", "relative_intensity": 3, "raman_active": true, "kinetic_energy": "H 60%, C 24%", "motion": "turns CH₃ groups"}, {"frequency_cm-1": 958, "symmetry": "A″ (∥ b)", "relative_intensity": 5, "raman_active": true, "kinetic_energy": "H 59%, C 24%", "motion": "turns CH₃ groups"}, {"frequency_cm-1": 959, "symmetry": "A″ (∥ b)", "relative_intensity": 5, "raman_active": true, "kinetic_energy": "H 61%, C 24%", "motion": "turns CH₃ groups"}, {"frequency_cm-1": 959, "symmetry": "A′ (⊥ b)", "relative_intensity": 13, "raman_active": true, "kinetic_energy": "H 61%, C 24%", "motion": "turns CH₃ groups"}, {"frequency_cm-1": 966, "symmetry": "A′ (⊥ b)", "relative_intensity": 3, "raman_active": true, "kinetic_energy": "H 61%, C 24%, P 15%", "motion": "turns CH₃ groups"}, {"frequency_cm-1": 969, "symmetry": "A″ (∥ b)", "relative_intensity": 9, "raman_active": true, "kinetic_energy": "H 61%, C 23%, P 16%", "motion": "turns CH₃ groups"}, {"frequency_cm-1": 1090, "symmetry": "A′ (⊥ b)", "relative_intensity": 100, "raman_active": true, "kinetic_energy": "O 64%, P 32%", "motion": "stretches P–O"}, {"frequency_cm-1": 1105, "symmetry": "A″ (∥ b)", "relative_intensity": 1, "raman_active": true, "kinetic_energy": "O 64%, P 31%", "motion": "stretches P–O"}, {"frequency_cm-1": 1304, "symmetry": "A′ (⊥ b)", "relative_intensity": 3, "raman_active": true, "kinetic_energy": "H 78%, C 22%", "motion": "bends CH₃ groups"}, {"frequency_cm-1": 1306, "symmetry": "A″ (∥ b)", "relative_intensity": 6, "raman_active": true, "kinetic_energy": "H 78%, C 21%", "motion": "bends CH₃ groups"}, {"frequency_cm-1": 1308, "symmetry": "A′ (⊥ b)", "relative_intensity": 4, "raman_active": true, "kinetic_energy": "H 79%, C 21%", "motion": "bends CH₃ groups"}, {"frequency_cm-1": 1310, "symmetry": "A″ (∥ b)", "relative_intensity": 0, "raman_active": true, "kinetic_energy": "H 78%, C 21%", "motion": "bends CH₃ groups"}, {"frequency_cm-1": 1321, "symmetry": "A″ (∥ b)", "relative_intensity": 1, "raman_active": true, "kinetic_energy": "H 80%, C 19%", "motion": "bends CH₃ groups"}, {"frequency_cm-1": 1322, "symmetry": "A′ (⊥ b)", "relative_intensity": 6, "raman_active": true, "kinetic_energy": "H 81%, C 19%", "motion": "bends CH₃ groups"}, {"frequency_cm-1": 1418, "symmetry": "A″ (∥ b)", "relative_intensity": 0, "raman_active": true, "kinetic_energy": "H 96%", "motion": "bends CH₃ groups"}, {"frequency_cm-1": 1420, "symmetry": "A′ (⊥ b)", "relative_intensity": 0, "raman_active": true, "kinetic_energy": "H 96%", "motion": "bends CH₃ groups"}, {"frequency_cm-1": 1427, "symmetry": "A″ (∥ b)", "relative_intensity": 0, "raman_active": true, "kinetic_energy": "H 96%", "motion": "bends CH₃ groups"}, {"frequency_cm-1": 1429, "symmetry": "A′ (⊥ b)", "relative_intensity": 0, "raman_active": true, "kinetic_energy": "H 96%", "motion": "bends CH₃ groups"}, {"frequency_cm-1": 1431, "symmetry": "A″ (∥ b)", "relative_intensity": 0, "raman_active": true, "kinetic_energy": "H 96%", "motion": "bends CH₃ groups"}, {"frequency_cm-1": 1435, "symmetry": "A′ (⊥ b)", "relative_intensity": 0, "raman_active": true, "kinetic_energy": "H 96%", "motion": "bends CH₃ groups"}, {"frequency_cm-1": 1437, "symmetry": "A′ (⊥ b)", "relative_intensity": 0, "raman_active": true, "kinetic_energy": "H 96%", "motion": "bends CH₃ groups"}, {"frequency_cm-1": 1437, "symmetry": "A″ (∥ b)", "relative_intensity": 0, "raman_active": true, "kinetic_energy": "H 96%", "motion": "bends CH₃ groups"}, {"frequency_cm-1": 1443, "symmetry": "A″ (∥ b)", "relative_intensity": 0, "raman_active": true, "kinetic_energy": "H 97%", "motion": "bends CH₃ groups"}, {"frequency_cm-1": 1446, "symmetry": "A′ (⊥ b)", "relative_intensity": 0, "raman_active": true, "kinetic_energy": "H 97%", "motion": "bends CH₃ groups"}, {"frequency_cm-1": 1447, "symmetry": "A′ (⊥ b)", "relative_intensity": 0, "raman_active": true, "kinetic_energy": "H 97%", "motion": "bends CH₃ groups"}, {"frequency_cm-1": 1461, "symmetry": "A″ (∥ b)", "relative_intensity": 0, "raman_active": true, "kinetic_energy": "H 97%", "motion": "bends CH₃ groups"}, {"frequency_cm-1": 3027, "symmetry": "A′ (⊥ b)", "relative_intensity": 1, "raman_active": true, "kinetic_energy": "H 97%", "motion": "stretches C–H symmetrically"}, {"frequency_cm-1": 3027, "symmetry": "A″ (∥ b)", "relative_intensity": 0, "raman_active": true, "kinetic_energy": "H 97%", "motion": "stretches C–H symmetrically"}, {"frequency_cm-1": 3034, "symmetry": "A′ (⊥ b)", "relative_intensity": 0, "raman_active": true, "kinetic_energy": "H 97%", "motion": "stretches C–H symmetrically"}, {"frequency_cm-1": 3034, "symmetry": "A″ (∥ b)", "relative_intensity": 1, "raman_active": true, "kinetic_energy": "H 97%", "motion": "stretches C–H symmetrically"}, {"frequency_cm-1": 3040, "symmetry": "A′ (⊥ b)", "relative_intensity": 0, "raman_active": true, "kinetic_energy": "H 97%", "motion": "stretches C–H symmetrically"}, {"frequency_cm-1": 3040, "symmetry": "A″ (∥ b)", "relative_intensity": 0, "raman_active": true, "kinetic_energy": "H 97%", "motion": "stretches C–H symmetrically"}, {"frequency_cm-1": 3116, "symmetry": "A″ (∥ b)", "relative_intensity": 0, "raman_active": true, "kinetic_energy": "H 91%", "motion": "stretches C–H antisymmetrically"}, {"frequency_cm-1": 3116, "symmetry": "A′ (⊥ b)", "relative_intensity": 0, "raman_active": true, "kinetic_energy": "H 91%", "motion": "stretches C–H antisymmetrically"}, {"frequency_cm-1": 3129, "symmetry": "A′ (⊥ b)", "relative_intensity": 0, "raman_active": true, "kinetic_energy": "H 91%", "motion": "stretches C–H antisymmetrically"}, {"frequency_cm-1": 3129, "symmetry": "A″ (∥ b)", "relative_intensity": 0, "raman_active": true, "kinetic_energy": "H 91%", "motion": "stretches C–H antisymmetrically"}, {"frequency_cm-1": 3131, "symmetry": "A″ (∥ b)", "relative_intensity": 0, "raman_active": true, "kinetic_energy": "H 91%", "motion": "stretches C–H antisymmetrically"}, {"frequency_cm-1": 3131, "symmetry": "A′ (⊥ b)", "relative_intensity": 0, "raman_active": true, "kinetic_energy": "H 91%", "motion": "stretches C–H antisymmetrically"}, {"frequency_cm-1": 3132, "symmetry": "A′ (⊥ b)", "relative_intensity": 0, "raman_active": true, "kinetic_energy": "H 91%", "motion": "stretches C–H antisymmetrically"}, {"frequency_cm-1": 3133, "symmetry": "A″ (∥ b)", "relative_intensity": 0, "raman_active": true, "kinetic_energy": "H 91%", "motion": "stretches C–H antisymmetrically"}, {"frequency_cm-1": 3133, "symmetry": "A′ (⊥ b)", "relative_intensity": 2, "raman_active": true, "kinetic_energy": "H 91%", "motion": "stretches C–H antisymmetrically"}, {"frequency_cm-1": 3133, "symmetry": "A″ (∥ b)", "relative_intensity": 0, "raman_active": true, "kinetic_energy": "H 91%", "motion": "stretches C–H antisymmetrically"}, {"frequency_cm-1": 3142, "symmetry": "A″ (∥ b)", "relative_intensity": 0, "raman_active": true, "kinetic_energy": "H 91%", "motion": "stretches C–H antisymmetrically"}, {"frequency_cm-1": 3142, "symmetry": "A′ (⊥ b)", "relative_intensity": 2, "raman_active": true, "kinetic_energy": "H 91%", "motion": "stretches C–H antisymmetrically"}]}, "structure": {"cell": {"a": 8.114, "b": 10.113, "c": 12.179, "beta": 106.47}, "sites": [["Ga", "4a", -0.0001, 0.2471, -0.0028], ["H", "4a", 0.0373, 0.1021, 0.3008], ["H", "4a", 0.0257, 0.3113, 0.6978], ["H", "4a", 0.0279, 0.1921, 0.5908], ["H", "4a", 0.0687, 0.3623, 0.5691], ["H", "4a", 0.2836, 0.1706, 0.8726], ["H", "4a", 0.2808, 0.0441, 0.7698], ["H", "4a", 0.3348, 0.4423, 0.8192], ["H", "4a", 0.383, 0.4851, 0.6905], ["H", "4a", 0.4779, 0.1207, 0.844], ["C", "4a", 0.087, 0.2829, 0.6321], ["C", "4a", 0.3405, 0.1368, 0.8064], ["C", "4a", 0.401, 0.4104, 0.7574], ["P", "4a", 0.3112, 0.2576, 0.6962], ["O", "4a", 0.3982, 0.2042, 0.6082], ["Cl", "4a", 0.1388, 0.0629, 0.043], ["Cl", "4a", 0.1758, 0.4062, 0.9868], ["Cl", "4a", 0.3019, 0.2686, 0.3348]], "relaxed_in": "r²SCAN+rVV10", "starting_structure": "a measured one from the Crystallography Open Database"}, "ground_state": {"method": "r²SCAN+rVV10", "program": "dft", "energy_above_hull_meV_per_atom": 0, "magnetic_order": "none"}, "notes_on_the_results": {"notes": ["The Born charges, as means over directions and each element's atoms, are 2.61 for Ga, 0.11 for H, −0.51 for C, 2.44 for P, −1.75 for O and −0.91 for Cl. A line's dipole needn't follow from the mean Born charges, since their principal values run from 2.06 to 3.06 for P, from −3.22 to −0.93 for O and from −1.50 to −0.61 for Cl.", "The lowest vibration at Γ, at 26 cm⁻¹, is too near zero to tell whether the crystal would distort."]}, "run_times": {"this_property": ["r²SCAN+rVV10 finite-difference Γ-point phonons with their ground state (36 atoms, 24 k-points): 4.9 min on 16 vCPUs (AMD EPYC).", "r²SCAN DFPT permittivity and Born charges with their ground state (36 atoms, 24 k-points, further k-points of its own for the field's response): 14 s on 16 vCPUs (AMD EPYC).", "Together these used 82 vCPU-minutes."]}}